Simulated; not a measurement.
{"formula": "CaZr2Ir2", "space_group": "I4/mmm", "property": "electric field gradients and quadrupole couplings", "method": {"name": "r²SCAN", "program": "dft", "known_error": "These runs use's own PAW data, which differ from the ground state's."}, "notes": ["The gradients are for atoms at rest. Vzz is the tensor's principal value of largest size. A coupling is the size of eQVzz/h, for the isotope's tabulated quadrupole moment Q (Stone, IAEA, INDC(NDS)-0833, 2021).", "Spin–orbit coupling is left out, which can move the gradients at and beside Ir. In our tests it moved some heavy elements' by next to nothing, and Bi's in Bi₂Se₃ by over half."], "caution": "Some of these results are doubtful; see the notes after them.", "structure": {"cell": {"a": 4.511, "c": 11.014}, "sites": [["Ca", "2a", 0, 0, 0], ["Zr", "4d", 0, 0.5, 0.25], ["Ir", "4e", 0, 0, 0.3839]], "relaxed_in": "r²SCAN", "starting_structure": "a calculated one from the Open Quantum Materials Database"}, "values": {"sites": {"Ca": {"Vzz_1e21_V_per_m2": 1.52, "asymmetry": 0.0, "isotope": "43Ca", "quadrupole_coupling_size_MHz": 1.5, "highest_NQR_line_MHz": 0.322}, "Zr": {"Vzz_1e21_V_per_m2": 7.47, "asymmetry": 0.0, "isotope": "91Zr", "quadrupole_coupling_size_MHz": 31.8, "highest_NQR_line_MHz": 9.54}, "Ir": {"Vzz_1e21_V_per_m2": -25.4, "asymmetry": 0.0, "Vzz_axis": "along c (towards a neighbouring Ir)", "isotope": "191Ir", "quadrupole_coupling_size_MHz": 502, "highest_NQR_line_MHz": 251}}}, "ground_state": {"method": "r²SCAN", "program": "dft", "energy_above_hull_meV_per_atom": 2, "magnetic_order": "none"}, "notes_on_the_results": {"notes": ["By Löwdin's projections in the DFT code, Ir's d orbitals hold 8.04 electrons, and dxy + dx²−y² − (dxz + dyz)/2 − dz² is +0.06, with z along the axis of Vzz. These counts move charge from anions to cations, so they compare only between sites with like neighbours, and to about 0.03 electron. A positive imbalance makes Vzz more positive, but uneven p orbitals, which aren't counted, often outweigh it.", "The gradient at Ir is less sure than the known error says.", "At Ca and Zr, a coarser mesh of k-points may change the gradient by up to a quarter, or by 0.04 × 10²¹ V/m² where it is small."]}, "run_times": {"this_property": ["r²SCAN single point with electric field gradients (5 atoms, 3,888 k-points): 76 s on 4 vCPUs (Intel Xeon).", "r²SCAN single point with electric field gradients on a coarser k-mesh as a check (5 atoms, 1,600 k-points): 21 s on 4 vCPUs (Intel Xeon).", "r²SCAN single point (5 atoms, 864 k-points): 15 s on 4 vCPUs (AMD EPYC).", "Together these used 7.5 vCPU-minutes."]}}